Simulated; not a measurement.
{"formula": "Ba10Bi7Sb3O30", "space_group": "P-1", "property": "electric field gradients and quadrupole couplings", "method": {"name": "r²SCAN", "program": "dft", "known_error": "In our tests on 74 crystals, 83 quadrupole couplings of various elements lay typically 10% from the measured ones, and within 25% four times in five, though small ones can be far off."}, "notes": ["The gradients are for atoms at rest. Vzz is the tensor's principal value of largest size. A coupling is the size of eQVzz/h, for the isotope's tabulated quadrupole moment Q (Stone, IAEA, INDC(NDS)-0833, 2021, and for Bi arXiv:2503.19488). A site's number counts its element's sites in the structure's order. The gradients are calculated with harder PAW data than usual, which can change the gradients at elements other than Bi by about a tenth.", "Spin–orbit coupling is left out, which can move the gradients at and beside Bi and Sb. In our tests it moved some heavy elements' by next to nothing, and Bi's in Bi₂Se₃ by over half."], "caution": "Some of these results are doubtful; see the notes after them.", "values": {"sites": {"Ba1": {"Vzz_1e21_V_per_m2": 5.49, "asymmetry": 0.85, "isotope": "137Ba", "quadrupole_coupling_size_MHz": 31.3, "highest_NQR_line_MHz": 17.5}, "Ba2": {"Vzz_1e21_V_per_m2": -4.36, "asymmetry": 0.75, "isotope": "137Ba", "quadrupole_coupling_size_MHz": 24.9, "highest_NQR_line_MHz": 13.6}, "Ba3": {"Vzz_1e21_V_per_m2": -6.43, "asymmetry": 0.66, "isotope": "137Ba", "quadrupole_coupling_size_MHz": 36.7, "highest_NQR_line_MHz": 19.6}, "Ba4": {"Vzz_1e21_V_per_m2": -5.54, "asymmetry": 0.44, "isotope": "137Ba", "quadrupole_coupling_size_MHz": 31.6, "highest_NQR_line_MHz": 16.3}, "Ba5": {"Vzz_1e21_V_per_m2": -3.85, "asymmetry": 0.94, "isotope": "137Ba", "quadrupole_coupling_size_MHz": 22.0, "highest_NQR_line_MHz": 12.5}, "Bi1": {"Vzz_1e21_V_per_m2": 12.5, "asymmetry": 0.06, "Vzz_axis": "towards a neighbouring O", "isotope": "209Bi", "quadrupole_coupling_size_MHz": 128, "highest_NQR_line_MHz": 21.3}, "Bi2": {"Vzz_1e21_V_per_m2": -1.43, "asymmetry": 0.55, "Vzz_axis": "at 26° to its shortest bond (to O)", "isotope": "209Bi", "quadrupole_coupling_size_MHz": 14.6, "highest_NQR_line_MHz": 2.38}, "Bi3": {"Vzz_1e21_V_per_m2": -5.85, "asymmetry": 0.14, "Vzz_axis": "towards a neighbouring O", "isotope": "209Bi", "quadrupole_coupling_size_MHz": 59.7, "highest_NQR_line_MHz": 9.93}, "Bi4": {"Vzz_1e21_V_per_m2": -2.25, "asymmetry": 0.88, "Vzz_axis": "at 22° to its shortest bond (to O)", "isotope": "209Bi", "quadrupole_coupling_size_MHz": 23.0, "highest_NQR_line_MHz": 3.58}, "Sb1": {"Vzz_1e21_V_per_m2": -1.61, "asymmetry": 0.26, "isotope": "121Sb", "quadrupole_coupling_size_MHz": 21.2, "highest_NQR_line_MHz": 6.27}, "Sb2": {"Vzz_1e21_V_per_m2": 0.51, "asymmetry": 0.69, "isotope": "121Sb", "quadrupole_coupling_size_MHz": 6.68, "highest_NQR_line_MHz": 1.86}, "O1": {"Vzz_1e21_V_per_m2": 9.43, "asymmetry": 0.07, "isotope": "17O", "quadrupole_coupling_size_MHz": 5.84, "highest_NQR_line_MHz": 1.75}, "O2": {"Vzz_1e21_V_per_m2": 9.36, "asymmetry": 0.01, "isotope": "17O", "quadrupole_coupling_size_MHz": 5.79, "highest_NQR_line_MHz": 1.74}, "O3": {"Vzz_1e21_V_per_m2": 9.49, "asymmetry": 0.01, "isotope": "17O", "quadrupole_coupling_size_MHz": 5.87, "highest_NQR_line_MHz": 1.76}, "O4": {"Vzz_1e21_V_per_m2": 9.35, "asymmetry": 0.02, "isotope": "17O", "quadrupole_coupling_size_MHz": 5.79, "highest_NQR_line_MHz": 1.74}, "O5": {"Vzz_1e21_V_per_m2": 10.5, "asymmetry": 0.02, "isotope": "17O", "quadrupole_coupling_size_MHz": 6.5, "highest_NQR_line_MHz": 1.95}, "O6": {"Vzz_1e21_V_per_m2": 10.8, "asymmetry": 0.05, "isotope": "17O", "quadrupole_coupling_size_MHz": 6.66, "highest_NQR_line_MHz": 2.0}, "O7": {"Vzz_1e21_V_per_m2": 9.38, "asymmetry": 0.06, "isotope": "17O", "quadrupole_coupling_size_MHz": 5.81, "highest_NQR_line_MHz": 1.74}, "O8": {"Vzz_1e21_V_per_m2": 10.6, "asymmetry": 0.01, "isotope": "17O", "quadrupole_coupling_size_MHz": 6.58, "highest_NQR_line_MHz": 1.97}, "O9": {"Vzz_1e21_V_per_m2": 9.3, "asymmetry": 0.01, "isotope": "17O", "quadrupole_coupling_size_MHz": 5.76, "highest_NQR_line_MHz": 1.73}, "O10": {"Vzz_1e21_V_per_m2": 9.23, "asymmetry": 0.01, "isotope": "17O", "quadrupole_coupling_size_MHz": 5.71, "highest_NQR_line_MHz": 1.71}, "O11": {"Vzz_1e21_V_per_m2": 10.8, "asymmetry": 0.02, "isotope": "17O", "quadrupole_coupling_size_MHz": 6.66, "highest_NQR_line_MHz": 2.0}, "O12": {"Vzz_1e21_V_per_m2": 10.7, "asymmetry": 0.04, "isotope": "17O", "quadrupole_coupling_size_MHz": 6.65, "highest_NQR_line_MHz": 1.99}, "O13": {"Vzz_1e21_V_per_m2": 9.38, "asymmetry": 0.05, "isotope": "17O", "quadrupole_coupling_size_MHz": 5.81, "highest_NQR_line_MHz": 1.74}, "O14": {"Vzz_1e21_V_per_m2": 9.32, "asymmetry": 0.0, "isotope": "17O", "quadrupole_coupling_size_MHz": 5.77, "highest_NQR_line_MHz": 1.73}, "O15": {"Vzz_1e21_V_per_m2": 10.5, "asymmetry": 0.01, "isotope": "17O", "quadrupole_coupling_size_MHz": 6.51, "highest_NQR_line_MHz": 1.95}}}, "structure": {"cell": {"a": 6.1, "b": 10.535, "c": 13.719, "alpha": 74.85, "beta": 76.59, "gamma": 73.22}, "sites": [["Ba", "2i", 0.0001, 0.25, 0.7437], ["Ba", "2i", 0.204, 0.1497, 0.4513], ["Ba", "2i", 0.2004, 0.6545, 0.945], ["Ba", "2i", 0.3946, 0.0508, 0.1533], ["Ba", "2i", 0.4054, 0.553, 0.6477], ["Bi", "1a", 0, 0, 0], ["Bi", "2i", 0.1951, 0.3995, 0.2023], ["Bi", "2i", 0.3973, 0.8006, 0.4022], ["Bi", "2i", 0.399, 0.3007, 0.8996], ["Sb", "1g", 0, 0.5, 0.5], ["Sb", "2i", 0.1989, 0.9017, 0.6993], ["O", "2i", -0.0101, 0.7774, 0.7216], ["O", "2i", 0.0548, 0.9415, 0.352], ["O", "2i", 0.0799, 0.9306, 0.8433], ["O", "2i", 0.118, 0.4745, 0.3561], ["O", "2i", 0.1486, 0.4739, 0.8412], ["O", "2i", 0.1622, 0.1796, 0.9225], ["O", "2i", 0.1994, 0.6306, 0.4775], ["O", "2i", 0.2741, 0.3312, 0.0514], ["O", "2i", 0.2601, 0.3455, 0.548], ["O", "2i", 0.3183, 0.8732, 0.5558], ["O", "2i", 0.3493, 0.8711, 0.043], ["O", "2i", 0.3711, 0.5729, 0.1238], ["O", "2i", 0.4032, 0.03, 0.6754], ["O", "2i", 0.4523, 0.7458, 0.7496], ["O", "2i", 0.4759, 0.7319, 0.2515]], "relaxed_in": "r²SCAN", "starting_structure": "a guess, made by putting other elements into another crystal's structure, and relaxing or resizing it with learned potentials"}, "ground_state": {"method": "r²SCAN", "program": "dft", "energy_above_hull_meV_per_atom": 2, "magnetic_order": "none"}, "notes_on_the_results": {"notes": ["By Löwdin's projections, Bi1's p orbital along the axis of Vzz holds 0.51 electrons, and the two across it 0.53 each on average; Bi3's p orbital along the axis of Vzz holds 0.52 electrons, and the two across it 0.52 each on average; Bi4's p orbital along the axis of Vzz holds 0.57 electrons, and the two across it 0.57 each on average. These counts move charge from anions to cations, so they compare only between sites with like neighbours, and to about 0.03 electron. In our tests an imbalance of under 0.2 electron followed the gradient poorly.", "Where the asymmetry is near 1, Vzz's sign and axis say little.", "The remaining notes are on the crystal's structure and ground state.", "At its size, the gap in r²SCAN is typically 20 to 40% too narrow, by our tests, and can be under half the real one."]}, "run_times": {"this_property": ["r²SCAN single point with electric field gradients (50 atoms, 60 k-points, 800 eV cutoff): 3.4 min on 16 vCPUs (Intel Xeon).", "r²SCAN single point (50 atoms, 60 k-points): 85 s on 16 vCPUs (Intel Xeon).", "Together these used 76 vCPU-minutes."]}}